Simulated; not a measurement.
{"property": "how strain changes a hop's barrier", "host": "wurtzite GaN", "formula": "GaN", "defect": "an interstitial S", "symbol": "S_i", "method": "Plane-wave PAW DFT, in a supercell of 156 sites with one k-point away from Γ, Gaussian smearing of 0.01 eV and no symmetry, at 0 K and without vibrations, dispersion or spin–orbit coupling. The starts are the lowest form and the highest saddle of the lowest path for long-range travel that a search with elastic bands had found in r²SCAN, without strain and with an older build. r²SCAN relaxed the atoms to 0.005 eV/Å without strain, and to 0.01 at each strain of the series. The saddle, to twice those forces, came from a minimum-mode search that tested its curvature and order once but not its ends, and was mostly followed by relaxations across that mode and our own Newton steps along it. HSE06 and PBEsol each moved the atoms again, without strain. Each method has its own lattice and elastic constants, and its cutoff's middle is 570 eV in r²SCAN, 510 eV in HSE06 and 510 eV in PBEsol. Each relaxed cell was searched for lower electronic states. A strained one starts from the unstrained structure and magnetic order, so another form may come lower under strain. Dipoles come from the stress less the perfect supercell's, averaged over the defect's own symmetry.", "known_error": "This kind missed its check against measurements. The main methods missed five measured migration volumes, all small, by 93% of their mean size on average. Only one was in a host with a gap, germanium, where r²SCAN has the right sign but over twice the size. No saddle's anisotropy was checked. A migration volume can depend on the supercell's size, mostly in oxides and Ge. In r²SCAN a larger supercell changed 13 of 77 migration volumes by over 10% and 0.5 Å³, with a median of 19% among those. Ten of them were among the 32 in oxides, and two among the five in Ge.", "definitions": "Strain and stress are positive in tension. The conventional cell's a lies along x and its b in the plane of x and y, and tensors are listed as xx, yy, zz, yz, xz and xy. The elastic dipole is minus the formation energy's slope in the strain, with the atoms' chemical potentials fixed. The relaxation volume is that energy's slope in the pressure, where 1 Å³ is 6.24 meV/GPa. It's the crystal's change of volume at a fixed number of sites. An atom's listed neighbours are only its nearest, and may leave out bonds that are over about a tenth longer. The barrier is the saddle's energy over the lowest form's, which needn't lie beside it, and leaves out the defect's formation. The migration dipole is the saddle's less the mean over the lowest form's orientations, and a positive migration volume means that pressure raises the barrier. Under biaxial strain the crystal is a film on the named plane with a free face, and under uniaxial stress a bar along the named direction with free sides, both by linear elasticity. Slopes are for the printed orientation under each equivalent plane or direction. The series takes at each sign the one that lowers the energy most, as if the defect could turn, and does so for the form and the saddle separately, so it gives the easiest copy of this hop, which needn't be enough for long-range travel. The barrier's slopes hold only while a strain splits the lowest form's orientations by less than kT.", "notes": ["Another form lay within 0.15 eV of the lowest, and could fall below it under strain.", "Another path's top lay within 0.15 eV of this saddle, and could come lower under strain.", "This charge needn't be the stable one at a given Fermi level.", "Without strain, one such path runs only within one plane, or any equivalent one, and the search found none as low that spreads further."], "host_crystal": {"space_group": "P6_3mc", "a_b_c_Å": {"r²SCAN": [3.184, 3.184, 5.184], "HSE06": [3.185, 3.185, 5.178], "PBEsol": [3.183, 3.183, 5.185]}, "volume_per_atom_Å3": {"r²SCAN": 11.38, "HSE06": 11.37, "PBEsol": 11.37}, "bulk_modulus_GPa": {"r²SCAN": 196, "HSE06": 199, "PBEsol": 189}, "elastic_constants_in_r²SCAN_GPa": {"C11": 362, "C12": 133, "C13": 94, "C33": 400, "C44": 98, "C66": 115}, "band_gap_eV": {"r²SCAN": 2.37, "HSE06": 3.22, "PBEsol": 1.89}, "gap_under_pressure_meV_per_GPa": {"r²SCAN": 35.7, "HSE06": 38.6, "PBEsol": 34.9}}, "saddle": {"charge": 0, "net_spin_μB": 0, "structure_in_r²SCAN": {"point_group_within_0.1_Å": "m", "in_words": "One S lies between the sites, with 2 N at 1.99 Å, 1 Ga at 2.05 Å and 2 Ga at 2.48 to 2.49 Å. One Ga has 2 N at 1.83 to 1.84 Å and 1 S at 2.05 Å, and lies 0.69 Å from a site of Ga, which in the perfect crystal has 4 neighbours at a mean 1.95 Å. The host's other largest moves are N by 0.47 Å and N by 0.47 Å.", "nearest_atoms_Å": ["Ga 0.00 0.87 0.55", "S 0.00 -0.87 -0.55", "N 0.00 2.38 -0.49", "N -0.01 0.41 2.33", "N -1.99 -0.84 -0.61", "N 1.99 -0.84 -0.61", "Ga 1.64 -2.60 0.17", "Ga -1.65 -2.59 0.16"]}, "Bader_charges_and_volumes_in_r²SCAN": "S -0.39 e and 15.3 Å³; Ga +1.49 e and 10.3 Å³", "elastic_dipole_eV": {"r²SCAN": [20.9, 31.6, 20.9, 2.2, 0.0, 0.0], "HSE06": [20.7, 31.3, 21.0, 2.1, 0.0, 0.0], "PBEsol": [19.7, 29.7, 19.8, 1.9, 0.0, 0.0]}, "relaxation_volume_Å3": {"r²SCAN": 20.0, "HSE06": 19.6, "PBEsol": 19.6}}, "hop": {"largest_moves_between_its_ends": "S by (1.5, -0.1, 0.1) Å, Ga by (-0.8, -0.2, -0.1) Å and N by (0.4, 0.3, -0.6) Å", "barrier_eV": {"r²SCAN": 1.21, "HSE06": 1.28, "PBEsol": 0.98}, "migration_dipole_eV": {"r²SCAN": [-4.8, 5.8, -2.9, 2.2, 0.0, 0.0], "HSE06": [-5.1, 5.5, -2.9, 2.1, 0.0, 0.0], "PBEsol": [-4.6, 5.4, -2.7, 1.9, 0.0, 0.0]}, "migration_volume_Å3": {"r²SCAN": -0.5, "HSE06": -0.7, "PBEsol": -0.5}, "slopes_of_the_barrier": {"meV_per_%_of_biaxial_strain": {"(0 0 1)": {"r²SCAN": -24, "HSE06": -18, "PBEsol": -21}}, "meV_per_%_of_strain_under_uniaxial_stress": {"[1 0 0]": {"r²SCAN": 62, "HSE06": 64, "PBEsol": 59}, "[1 1 0], [0 1 0]": {"r²SCAN": -43, "HSE06": -41, "PBEsol": -40}}}, "classical_rates_with_an_assumed_prefactor_of_1e13_per_s": {"at_400_°C": {"log10_of_hops_per_s": {"r²SCAN": 4.0, "HSE06": 3.4, "PBEsol": 5.7}, "factor_at_1_GPa_of_pressure": {"r²SCAN": 1.1, "HSE06": 1.1, "PBEsol": 1.1}, "range_of_the_methods_in_decades": 2.3}, "at_1000_°C": {"log10_of_hops_per_s": {"r²SCAN": 8.2, "HSE06": 7.9, "PBEsol": 9.1}, "factor_at_1_GPa_of_pressure": {"r²SCAN": 1.0, "HSE06": 1.0, "PBEsol": 1.0}, "range_of_the_methods_in_decades": 1.2}}}, "agreement_of_the_methods": "Each of the defect's volumes and slopes has 3 methods. Of the 6 that aren't close to zero, they agree on every sign, and their range is a median 7% of the largest size.", "series_in_r²SCAN": {"hydrostatic_pressure": {"volume_change_%": [-1.5, 0.0, 1.5], "pressure_GPa": [3.05, 0.0, -2.84], "saddle": {"change_in_formation_energy_meV": [373, 0, -361], "mean_distance_from_S_to_its_2_nearest_N_Å": [1.979, 1.989, 1.998]}, "barrier_eV": [1.197, 1.207, 1.217]}, "biaxial_strain_on_(0 0 1)": {"strain_%": [-2.0, -1.0, 0.0, 1.0, 2.0], "stress_GPa": [-9.67, -4.67, 0.0, 4.32, 8.31], "volume_change_per_unit_strain": 1.53, "saddle": {"change_in_formation_energy_meV": [871, 431, 0, -421, -832], "mean_distance_from_S_to_its_2_nearest_N_Å": [1.957, 1.973, 1.989, 2.005, 2.021]}, "barrier_eV": [1.28, 1.236, 1.207, 1.188, 1.178]}, "uniaxial_stress_along_[1 0 0]_unless_another_is_named": {"strain_%": [-1.0, 0.0, 1.0], "stress_GPa": [-3.1, 0.0, 2.98], "volume_change_per_unit_strain": 0.52, "saddle": {"direction": ["[1 0 0]", null, "[1 1 0]"], "change_in_formation_energy_meV": [75, 0, -177], "mean_distance_from_S_to_its_2_nearest_N_Å": [1.98, 1.989, 1.992]}, "barrier_eV": [1.233, 1.207, 1.211]}}, "run_times": ["r²SCAN relaxation and search for lower states of the perfect supercell, in the DFT code (156 atoms): 181 s on 8 vCPUs (AMD EPYC).", "r²SCAN relaxation and search for lower states, in the DFT code (157 atoms): 220 s on 8 vCPUs (Intel Xeon).", "r²SCAN relaxations and searches for lower states under strain of the perfect supercell, in the DFT code, 4 runs (156 atoms): 207 to 513 s each on 8 vCPUs (AMD EPYC).", "r²SCAN relaxations and searches for lower states under strain, in the DFT code (157 atoms): 2,283 s on 8 vCPUs (Intel Xeon).", "r²SCAN saddle search and search for lower states, in the DFT code (157 atoms): 853 s on 8 vCPUs (Intel Xeon).", "r²SCAN saddle searches and searches for lower states under strain, in the DFT code (157 atoms): 1,462 s on 8 vCPUs (Intel Xeon).", "HSE06 relaxation and search for lower states of the perfect supercell, in the DFT code (156 atoms): 30 s on one H200.", "HSE06 relaxation and search for lower states, in the DFT code (157 atoms): 26 s on one H200.", "HSE06 saddle search and search for lower states, in the DFT code (157 atoms): 27 s on one H200.", "PBEsol relaxation and search for lower states of the perfect supercell, in the DFT code (156 atoms): 77 s on 8 vCPUs (AMD EPYC).", "PBEsol relaxation and search for lower states, in the DFT code (157 atoms): 126 s on 8 vCPUs (Intel Xeon).", "PBEsol saddle search and search for lower states, in the DFT code (157 atoms): 200 s on 8 vCPUs (Intel Xeon)."]}